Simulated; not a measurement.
{"formula": "BaTi2O5", "space_group": "Pnma", "property": "shifts of the vibrations at Γ with pressure", "method": {"name": "harmonic modes at Γ, from force constants by perturbation theory in r²SCAN, in cells with 2% less and more volume, with the shape and atoms relaxed", "program": "The DFT code, with our own scripts for the modes and their slopes", "known_error": "In our tests on 14 insulators without moments, half of 62 measured slopes, all under 10 cm⁻¹ per GPa, were met within 0.4, and nine in ten within 1.1."}, "notes": ["A Grüneisen parameter is −d ln ν/d ln V, and a slope is that times the frequency over the bulk modulus, both at zero pressure and 0 K.", "In our tests, two codes' Grüneisen parameters differed by up to 0.15 for lines above 170 cm⁻¹, and mostly by up to 0.4 for those from 90 to 150, and none under 90 was compared. For a line near 90 cm⁻¹ that pressure softens fast, they were −5.9 and −4.4.", "Polar modes are taken at their transverse frequencies.", "The remaining notes are on the crystal's structure and ground state.", "In a wide-gap oxide of Ti, V, Nb, Ta, Mo or W, the gap in r²SCAN is typically 0 to 15% below the measured edge of absorption, by our tests."], "caution": "Some of these results are doubtful; see the notes after them.", "values": {"highest_mode_slope_cm-1_per_GPa": null, "highest_mode_gruneisen_parameter": null, "least_gruneisen_parameter_of_modes_from_50_cm-1": null, "modes": [{"frequency_cm-1": 68, "symmetry": "B2g", "allowed_in": "Raman", "gruneisen_parameter": -1.3, "slope_cm-1_per_GPa": -0.9, "kinetic_energy_and_motion": "Ba 82%"}, {"frequency_cm-1": 69, "symmetry": "Ag", "allowed_in": "Raman", "gruneisen_parameter": 1.4, "slope_cm-1_per_GPa": 1.0, "kinetic_energy_and_motion": "Ba 62%, Ti 20%, O 18%"}, {"frequency_cm-1": 76, "symmetry": "Ag", "allowed_in": "Raman", "gruneisen_parameter": 1.8, "slope_cm-1_per_GPa": 1.4, "kinetic_energy_and_motion": "Ba 90%"}, {"frequency_cm-1": 78, "symmetry": "B3u", "allowed_in": "infrared", "gruneisen_parameter": 1.5, "slope_cm-1_per_GPa": 1.2, "kinetic_energy_and_motion": "Ba 95%"}, {"frequency_cm-1": 90, "symmetry": "B1g", "allowed_in": "Raman", "gruneisen_parameter": 1.7, "slope_cm-1_per_GPa": 1.5, "kinetic_energy_and_motion": "Ba 93%"}, {"frequency_cm-1": 91, "symmetry": "Au", "allowed_in": "neither Raman nor infrared", "gruneisen_parameter": 1.6, "slope_cm-1_per_GPa": 1.5, "kinetic_energy_and_motion": "Ba 97%"}, {"frequency_cm-1": 92, "symmetry": "B1u", "allowed_in": "infrared", "gruneisen_parameter": 0.5, "slope_cm-1_per_GPa": 0.4, "kinetic_energy_and_motion": "Ba 80%"}, {"frequency_cm-1": 95, "symmetry": "B3g", "allowed_in": "Raman", "gruneisen_parameter": 1.9, "slope_cm-1_per_GPa": 1.8, "kinetic_energy_and_motion": "Ba 97%"}, {"frequency_cm-1": 107, "symmetry": "B1u", "allowed_in": "infrared", "gruneisen_parameter": 2.1, "slope_cm-1_per_GPa": 2.3, "kinetic_energy_and_motion": "Ba 49%, Ti 28%, O 23%"}, {"frequency_cm-1": 108, "symmetry": "Ag", "allowed_in": "Raman", "gruneisen_parameter": 1.9, "slope_cm-1_per_GPa": 2.1, "kinetic_energy_and_motion": "Ti 57%, O 42%"}, {"frequency_cm-1": 112, "symmetry": "B2g", "allowed_in": "Raman", "gruneisen_parameter": 2.3, "slope_cm-1_per_GPa": 2.6, "kinetic_energy_and_motion": "Ba 95%"}, {"frequency_cm-1": 113, "symmetry": "B3u", "allowed_in": "infrared", "gruneisen_parameter": 2.2, "slope_cm-1_per_GPa": 2.5, "kinetic_energy_and_motion": "Ba 48%, O 29%, Ti 23%"}, {"frequency_cm-1": 115, "symmetry": "Au", "allowed_in": "neither Raman nor infrared", "gruneisen_parameter": 0.8, "slope_cm-1_per_GPa": 0.9, "kinetic_energy_and_motion": "Ti 73%, O 27%"}, {"frequency_cm-1": 117, "symmetry": "B3g", "allowed_in": "Raman", "gruneisen_parameter": 1.1, "slope_cm-1_per_GPa": 1.3, "kinetic_energy_and_motion": "Ti 73%, O 26%"}, {"frequency_cm-1": 129, "symmetry": "B2u", "allowed_in": "infrared", "gruneisen_parameter": 1.7, "slope_cm-1_per_GPa": 2.2, "kinetic_energy_and_motion": "Ba 54%, Ti 33%"}, {"frequency_cm-1": 137, "symmetry": "B2g", "allowed_in": "Raman", "gruneisen_parameter": 4.1, "slope_cm-1_per_GPa": 5.7, "kinetic_energy_and_motion": "Ti 46%, O 45%"}, {"frequency_cm-1": 139, "symmetry": "B1u", "allowed_in": "infrared", "gruneisen_parameter": 1.2, "slope_cm-1_per_GPa": 1.7, "kinetic_energy_and_motion": "O 47%, Ti 38%, Ba 15%"}, {"frequency_cm-1": 139, "symmetry": "B1g", "allowed_in": "Raman", "gruneisen_parameter": 0.6, "slope_cm-1_per_GPa": 0.8, "kinetic_energy_and_motion": "Ti 86%"}, {"frequency_cm-1": 140, "symmetry": "Ag", "allowed_in": "Raman", "gruneisen_parameter": 1.8, "slope_cm-1_per_GPa": 2.5, "kinetic_energy_and_motion": "O 48%, Ba 28%, Ti 24%"}, {"frequency_cm-1": 155, "symmetry": "Ag", "allowed_in": "Raman", "gruneisen_parameter": 1.1, "slope_cm-1_per_GPa": 1.8, "kinetic_energy_and_motion": "O 49%, Ti 35%, Ba 16%"}, {"frequency_cm-1": 166, "symmetry": "B1u", "allowed_in": "infrared", "gruneisen_parameter": 3.9, "slope_cm-1_per_GPa": 6.5, "kinetic_energy_and_motion": "O 62%, Ti 30%"}, {"frequency_cm-1": 169, "symmetry": "B3u", "allowed_in": "infrared", "gruneisen_parameter": 3.1, "slope_cm-1_per_GPa": 5.3, "kinetic_energy_and_motion": "O 49%, Ti 43%"}, {"frequency_cm-1": 175, "symmetry": "B2g", "allowed_in": "Raman", "gruneisen_parameter": 1.6, "slope_cm-1_per_GPa": 2.8, "kinetic_energy_and_motion": "O 55%, Ti 37%"}, {"frequency_cm-1": 193, "symmetry": "B3g", "allowed_in": "Raman", "gruneisen_parameter": 1.77, "slope_cm-1_per_GPa": 3.4, "kinetic_energy_and_motion": "Ti 85%"}, {"frequency_cm-1": 195, "symmetry": "Au", "allowed_in": "neither Raman nor infrared", "gruneisen_parameter": 1.7, "slope_cm-1_per_GPa": 3.3, "kinetic_energy_and_motion": "Ti 89%"}, {"frequency_cm-1": 195, "symmetry": "B1g", "allowed_in": "Raman", "gruneisen_parameter": 1.86, "slope_cm-1_per_GPa": 3.7, "kinetic_energy_and_motion": "Ti 80%"}, {"frequency_cm-1": 196, "symmetry": "B2u", "allowed_in": "infrared", "gruneisen_parameter": 1.68, "slope_cm-1_per_GPa": 3.3, "kinetic_energy_and_motion": "Ti 90%"}, {"frequency_cm-1": 199, "symmetry": "B2g", "allowed_in": "Raman", "gruneisen_parameter": 1.81, "slope_cm-1_per_GPa": 3.6, "kinetic_energy_and_motion": "O 60%, Ti 38%"}, {"frequency_cm-1": 203, "symmetry": "B3u", "allowed_in": "infrared", "gruneisen_parameter": 0.83, "slope_cm-1_per_GPa": 1.7, "kinetic_energy_and_motion": "O 51%, Ti 48%"}, {"frequency_cm-1": 228, "symmetry": "B2g", "allowed_in": "Raman", "gruneisen_parameter": 0.73, "slope_cm-1_per_GPa": 1.7, "kinetic_energy_and_motion": "O 77%, Ti 22%"}, {"frequency_cm-1": 233, "symmetry": "Ag", "allowed_in": "Raman", "gruneisen_parameter": 3.22, "slope_cm-1_per_GPa": 7.6, "kinetic_energy_and_motion": "O 80%, Ti 20%"}, {"frequency_cm-1": 235, "symmetry": "B3u", "allowed_in": "infrared", "gruneisen_parameter": 0.94, "slope_cm-1_per_GPa": 2.2, "kinetic_energy_and_motion": "O 81%, Ti 16%"}, {"frequency_cm-1": 253, "symmetry": "B2g", "allowed_in": "Raman", "gruneisen_parameter": 0.65, "slope_cm-1_per_GPa": 1.7, "kinetic_energy_and_motion": "O 69%, Ti 30%"}, {"frequency_cm-1": 256, "symmetry": "B1u", "allowed_in": "infrared", "gruneisen_parameter": 1.92, "slope_cm-1_per_GPa": 5.0, "kinetic_energy_and_motion": "O 99%"}, {"frequency_cm-1": 261, "symmetry": "Au", "allowed_in": "neither Raman nor infrared", "gruneisen_parameter": 0.03, "slope_cm-1_per_GPa": 0.1, "kinetic_energy_and_motion": "O 77%, Ti 22%"}, {"frequency_cm-1": 262, "symmetry": "B2u", "allowed_in": "infrared", "gruneisen_parameter": 0.29, "slope_cm-1_per_GPa": 0.8, "kinetic_energy_and_motion": "O 69%, Ti 31%; stretches Ti–O"}, {"frequency_cm-1": 265, "symmetry": "B3g", "allowed_in": "Raman", "gruneisen_parameter": 0.61, "slope_cm-1_per_GPa": 1.6, "kinetic_energy_and_motion": "O 84%"}, {"frequency_cm-1": 269, "symmetry": "Ag", "allowed_in": "Raman", "gruneisen_parameter": 0.63, "slope_cm-1_per_GPa": 1.7, "kinetic_energy_and_motion": "O 88%"}, {"frequency_cm-1": 276, "symmetry": "B2u", "allowed_in": "infrared", "gruneisen_parameter": 0.7, "slope_cm-1_per_GPa": 1.9, "kinetic_energy_and_motion": "O 89%"}, {"frequency_cm-1": 283, "symmetry": "B1g", "allowed_in": "Raman", "gruneisen_parameter": 0.52, "slope_cm-1_per_GPa": 1.5, "kinetic_energy_and_motion": "O 87%"}, {"frequency_cm-1": 285, "symmetry": "B1u", "allowed_in": "infrared", "gruneisen_parameter": 1.04, "slope_cm-1_per_GPa": 3.0, "kinetic_energy_and_motion": "O 78%, Ti 21%"}, {"frequency_cm-1": 288, "symmetry": "Ag", "allowed_in": "Raman", "gruneisen_parameter": 0.63, "slope_cm-1_per_GPa": 1.8, "kinetic_energy_and_motion": "O 81%, Ti 18%"}, {"frequency_cm-1": 288, "symmetry": "B3g", "allowed_in": "Raman", "gruneisen_parameter": 0.51, "slope_cm-1_per_GPa": 1.5, "kinetic_energy_and_motion": "O 82%, Ti 18%"}, {"frequency_cm-1": 292, "symmetry": "B3u", "allowed_in": "infrared", "gruneisen_parameter": 1.2, "slope_cm-1_per_GPa": 3.5, "kinetic_energy_and_motion": "O 77%, Ti 23%"}, {"frequency_cm-1": 292, "symmetry": "Au", "allowed_in": "neither Raman nor infrared", "gruneisen_parameter": 0.93, "slope_cm-1_per_GPa": 2.8, "kinetic_energy_and_motion": "O 90%"}, {"frequency_cm-1": 292, "symmetry": "B1g", "allowed_in": "Raman", "gruneisen_parameter": 0.02, "slope_cm-1_per_GPa": 0.1, "kinetic_energy_and_motion": "O 91%"}, {"frequency_cm-1": 295, "symmetry": "B1u", "allowed_in": "infrared", "gruneisen_parameter": 0.23, "slope_cm-1_per_GPa": 0.7, "kinetic_energy_and_motion": "O 71%, Ti 29%"}, {"frequency_cm-1": 297, "symmetry": "B2u", "allowed_in": "infrared", "gruneisen_parameter": 0.59, "slope_cm-1_per_GPa": 1.8, "kinetic_energy_and_motion": "O 96%"}, {"frequency_cm-1": 302, "symmetry": "Au", "allowed_in": "neither Raman nor infrared", "gruneisen_parameter": 0.19, "slope_cm-1_per_GPa": 0.6, "kinetic_energy_and_motion": "O 96%"}, {"frequency_cm-1": 302, "symmetry": "B3g", "allowed_in": "Raman", "gruneisen_parameter": 0.88, "slope_cm-1_per_GPa": 2.7, "kinetic_energy_and_motion": "O 93%"}, {"frequency_cm-1": 305, "symmetry": "B1g", "allowed_in": "Raman", "gruneisen_parameter": 0.94, "slope_cm-1_per_GPa": 2.9, "kinetic_energy_and_motion": "O 97%"}, {"frequency_cm-1": 308, "symmetry": "B2g", "allowed_in": "Raman", "gruneisen_parameter": 0.35, "slope_cm-1_per_GPa": 1.1, "kinetic_energy_and_motion": "O 70%, Ti 29%"}, {"frequency_cm-1": 311, "symmetry": "B3u", "allowed_in": "infrared", "gruneisen_parameter": 1.06, "slope_cm-1_per_GPa": 3.3, "kinetic_energy_and_motion": "O 80%, Ti 20%"}, {"frequency_cm-1": 343, "symmetry": "B3u", "allowed_in": "infrared", "gruneisen_parameter": 0.36, "slope_cm-1_per_GPa": 1.2, "kinetic_energy_and_motion": "Ti 54%, O 46%"}, {"frequency_cm-1": 351, "symmetry": "B3u", "allowed_in": "infrared", "gruneisen_parameter": 0.54, "slope_cm-1_per_GPa": 1.9, "kinetic_energy_and_motion": "O 98%"}, {"frequency_cm-1": 355, "symmetry": "B2g", "allowed_in": "Raman", "gruneisen_parameter": 0.39, "slope_cm-1_per_GPa": 1.4, "kinetic_energy_and_motion": "O 65%, Ti 35%"}, {"frequency_cm-1": 387, "symmetry": "Ag", "allowed_in": "Raman", "gruneisen_parameter": 0.26, "slope_cm-1_per_GPa": 1.0, "kinetic_energy_and_motion": "O 54%, Ti 45%"}, {"frequency_cm-1": 393, "symmetry": "B1u", "allowed_in": "infrared", "gruneisen_parameter": 0.26, "slope_cm-1_per_GPa": 1.1, "kinetic_energy_and_motion": "O 51%, Ti 49%; stretches Ti–O"}, {"frequency_cm-1": 395, "symmetry": "B1g", "allowed_in": "Raman", "gruneisen_parameter": 1.91, "slope_cm-1_per_GPa": 7.6, "kinetic_energy_and_motion": "O 94%; stretches Ti–O"}, {"frequency_cm-1": 397, "symmetry": "Ag", "allowed_in": "Raman", "gruneisen_parameter": 0.16, "slope_cm-1_per_GPa": 0.6, "kinetic_energy_and_motion": "O 78%, Ti 21%"}, {"frequency_cm-1": 406, "symmetry": "Au", "allowed_in": "neither Raman nor infrared", "gruneisen_parameter": 1.88, "slope_cm-1_per_GPa": 7.7, "kinetic_energy_and_motion": "O 96%; stretches Ti–O"}, {"frequency_cm-1": 409, "symmetry": "B1u", "allowed_in": "infrared", "gruneisen_parameter": 0.21, "slope_cm-1_per_GPa": 0.9, "kinetic_energy_and_motion": "O 58%, Ti 40%"}, {"frequency_cm-1": 410, "symmetry": "B2g", "allowed_in": "Raman", "gruneisen_parameter": 0.85, "slope_cm-1_per_GPa": 3.5, "kinetic_energy_and_motion": "O 85%, Ti 15%"}, {"frequency_cm-1": 422, "symmetry": "B3g", "allowed_in": "Raman", "gruneisen_parameter": 1.47, "slope_cm-1_per_GPa": 6.3, "kinetic_energy_and_motion": "O 97%; stretches Ti–O"}, {"frequency_cm-1": 429, "symmetry": "B2u", "allowed_in": "infrared", "gruneisen_parameter": 1.53, "slope_cm-1_per_GPa": 6.6, "kinetic_energy_and_motion": "O 98%; stretches Ti–O"}, {"frequency_cm-1": 442, "symmetry": "Ag", "allowed_in": "Raman", "gruneisen_parameter": 0.48, "slope_cm-1_per_GPa": 2.1, "kinetic_energy_and_motion": "O 75%, Ti 25%; stretches Ti–O"}, {"frequency_cm-1": 457, "symmetry": "B1u", "allowed_in": "infrared", "gruneisen_parameter": 0.69, "slope_cm-1_per_GPa": 3.2, "kinetic_energy_and_motion": "O 86%"}, {"frequency_cm-1": 463, "symmetry": "B2g", "allowed_in": "Raman", "gruneisen_parameter": 0.58, "slope_cm-1_per_GPa": 2.7, "kinetic_energy_and_motion": "O 63%, Ti 37%"}, {"frequency_cm-1": 474, "symmetry": "B3u", "allowed_in": "infrared", "gruneisen_parameter": 0.49, "slope_cm-1_per_GPa": 2.3, "kinetic_energy_and_motion": "O 73%, Ti 27%; stretches Ti–O"}, {"frequency_cm-1": 484, "symmetry": "B1u", "allowed_in": "infrared", "gruneisen_parameter": 0.99, "slope_cm-1_per_GPa": 4.8, "kinetic_energy_and_motion": "Ti 50%, O 50%; stretches Ti–O"}, {"frequency_cm-1": 488, "symmetry": "Ag", "allowed_in": "Raman", "gruneisen_parameter": 1.05, "slope_cm-1_per_GPa": 5.2, "kinetic_energy_and_motion": "O 51%, Ti 49%; stretches Ti–O"}, {"frequency_cm-1": 510, "symmetry": "B2g", "allowed_in": "Raman", "gruneisen_parameter": 0.57, "slope_cm-1_per_GPa": 3.0, "kinetic_energy_and_motion": "O 91%; stretches Ti–O"}, {"frequency_cm-1": 513, "symmetry": "Ag", "allowed_in": "Raman", "gruneisen_parameter": 0.43, "slope_cm-1_per_GPa": 2.2, "kinetic_energy_and_motion": "O 94%; stretches Ti–O"}, {"frequency_cm-1": 515, "symmetry": "B1u", "allowed_in": "infrared", "gruneisen_parameter": 0.42, "slope_cm-1_per_GPa": 2.2, "kinetic_energy_and_motion": "O 97%; stretches Ti–O"}, {"frequency_cm-1": 520, "symmetry": "B3u", "allowed_in": "infrared", "gruneisen_parameter": 0.31, "slope_cm-1_per_GPa": 1.6, "kinetic_energy_and_motion": "O 90%; stretches Ti–O"}, {"frequency_cm-1": 567, "symmetry": "B2u", "allowed_in": "infrared", "gruneisen_parameter": 0.64, "slope_cm-1_per_GPa": 3.6, "kinetic_energy_and_motion": "O 100%; stretches Ti–O"}, {"frequency_cm-1": 571, "symmetry": "Au", "allowed_in": "neither Raman nor infrared", "gruneisen_parameter": 0.64, "slope_cm-1_per_GPa": 3.7, "kinetic_energy_and_motion": "O 100%; stretches Ti–O"}, {"frequency_cm-1": 571, "symmetry": "B3g", "allowed_in": "Raman", "gruneisen_parameter": 0.67, "slope_cm-1_per_GPa": 3.9, "kinetic_energy_and_motion": "O 100%; stretches Ti–O"}, {"frequency_cm-1": 575, "symmetry": "B1g", "allowed_in": "Raman", "gruneisen_parameter": 0.67, "slope_cm-1_per_GPa": 3.9, "kinetic_energy_and_motion": "O 100%; stretches Ti–O"}, {"frequency_cm-1": 602, "symmetry": "B2g", "allowed_in": "Raman", "gruneisen_parameter": 0.2, "slope_cm-1_per_GPa": 1.2, "kinetic_energy_and_motion": "O 71%, Ti 28%; stretches Ti–O"}, {"frequency_cm-1": 646, "symmetry": "B3u", "allowed_in": "infrared", "gruneisen_parameter": 0.33, "slope_cm-1_per_GPa": 2.2, "kinetic_energy_and_motion": "O 63%, Ti 37%; stretches Ti–O"}, {"frequency_cm-1": 656, "symmetry": "B3u", "allowed_in": "infrared", "gruneisen_parameter": 0.97, "slope_cm-1_per_GPa": 6.4, "kinetic_energy_and_motion": "O 74%, Ti 26%; stretches Ti–O"}, {"frequency_cm-1": 677, "symmetry": "B1u", "allowed_in": "infrared", "gruneisen_parameter": 0.62, "slope_cm-1_per_GPa": 4.2, "kinetic_energy_and_motion": "O 80%, Ti 20%; stretches Ti–O"}, {"frequency_cm-1": 685, "symmetry": "Ag", "allowed_in": "Raman", "gruneisen_parameter": 0.84, "slope_cm-1_per_GPa": 5.8, "kinetic_energy_and_motion": "O 75%, Ti 25%; stretches Ti–O"}, {"frequency_cm-1": 718, "symmetry": "B2g", "allowed_in": "Raman", "gruneisen_parameter": 0.65, "slope_cm-1_per_GPa": 4.7, "kinetic_energy_and_motion": "O 76%, Ti 23%; stretches Ti–O"}, {"frequency_cm-1": 739, "symmetry": "B3u", "allowed_in": "infrared", "gruneisen_parameter": null, "slope_cm-1_per_GPa": null, "kinetic_energy_and_motion": "O 79%, Ti 21%; stretches Ti–O"}, {"frequency_cm-1": 747, "symmetry": "B1u", "allowed_in": "infrared", "gruneisen_parameter": null, "slope_cm-1_per_GPa": null, "kinetic_energy_and_motion": "O 90%; stretches Ti–O"}, {"frequency_cm-1": 800, "symmetry": "Ag", "allowed_in": "Raman", "gruneisen_parameter": null, "slope_cm-1_per_GPa": null, "kinetic_energy_and_motion": "O 79%, Ti 21%; stretches Ti–O"}, {"frequency_cm-1": 823, "symmetry": "Ag", "allowed_in": "Raman", "gruneisen_parameter": 0.5, "slope_cm-1_per_GPa": 4.1, "kinetic_energy_and_motion": "O 83%, Ti 17%; stretches Ti–O"}, {"frequency_cm-1": 827, "symmetry": "B2g", "allowed_in": "Raman", "gruneisen_parameter": 0.47, "slope_cm-1_per_GPa": 3.9, "kinetic_energy_and_motion": "O 83%, Ti 17%; stretches Ti–O"}, {"frequency_cm-1": 886, "symmetry": "B2g", "allowed_in": "Raman", "gruneisen_parameter": 0.27, "slope_cm-1_per_GPa": 2.4, "kinetic_energy_and_motion": "O 74%, Ti 26%; stretches Ti–O"}, {"frequency_cm-1": 887, "symmetry": "B3u", "allowed_in": "infrared", "gruneisen_parameter": 0.59, "slope_cm-1_per_GPa": 5.3, "kinetic_energy_and_motion": "O 81%, Ti 19%; stretches Ti–O"}, {"frequency_cm-1": 905, "symmetry": "B1u", "allowed_in": "infrared", "gruneisen_parameter": null, "slope_cm-1_per_GPa": null, "kinetic_energy_and_motion": "O 75%, Ti 25%; stretches Ti–O"}], "bulk_modulus_GPa": 99, "percent_change_of_axes_for_1_percent_of_volume": {"a": 0.68, "b": 0.06, "c": 0.25}}, "structure": {"cell": {"a": 10.304, "b": 3.919, "c": 10.913}, "sites": [["Ba", "4c", 0.05, 0.25, 0.177], ["Ti", "4c", 0.1468, 0.25, 0.5923], ["Ti", "4c", 0.2662, 0.25, 0.8974], ["O", "4c", 0.0996, 0.25, 0.9246], ["O", "4c", 0.1992, 0.25, 0.417], ["O", "4c", 0.2654, 0.25, 0.7201], ["O", "4c", 0.3258, 0.25, 0.0694], ["O", "4c", 0.4893, 0.25, 0.8508]], "relaxed_in": "r²SCAN", "starting_structure": "a calculated one from the Materials Project"}, "ground_state": {"method": "r²SCAN", "program": "dft", "energy_above_hull_meV_per_atom": 1, "magnetic_order": "none"}, "notes_on_the_results": {"notes": ["The lines at 739, 747, 800 and 905 cm⁻¹ move too unevenly on the two sides to have a single slope. Squeezing and stretching give Grüneisen parameters of −0.07 and −0.42 at 739 cm⁻¹; 0.39 and 0.13 at 747 cm⁻¹; 0.03 and −0.27 at 800 cm⁻¹; 0.45 and 0.26 at 905 cm⁻¹. Any other figure for such a line is the mean of the two sides', and counts as no value.", "A separate calculation of its harmonic spectrum, by frozen waves, found no imaginary mode at its own wavevectors."]}, "run_times": {"this_property": ["r²SCAN relaxation in a fixed cell, 8 runs (32 atoms, 90 k-points): from 21 s (2 steps) to 39 s (6 steps) on 16 vCPUs (AMD EPYC), summing to 4.4 min.", "r²SCAN DFPT Γ-point phonons with their ground state, 3 runs (32 atoms, 24 k-points): 1.9 to 2.5 min each on 16 vCPUs (Intel Xeon), summing to 6.6 min.", "Together these used 2.9 vCPU-hours."]}}